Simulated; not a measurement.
{"formula": "AgAlS2", "space_group": "I-42d", "property": "refractive index and optical absorption", "method": {"name": "r²SCAN by independent particles, moved to HSE06's gap, without excitons, local fields, phonons or spin–orbit coupling", "program": "dft", "known_error": "In our tests on 54 crystals with direct gaps over 1.2 eV, it missed the refractive index measured below the gap by 3% on average, while Abbe numbers were about a quarter too high, and absorption near the edge was often only half the measured."}, "notes": ["The onsets share the error of HSE06's gap. In our tests on 80 compounds of Cu or Ag, HSE06 missed the measured gap by 0.35 eV on average, and was usually too narrow.", "The remaining notes are on the crystal's structure and ground state.", "r²SCAN puts Cu's and Ag's filled d levels too high, so such a compound's gap is typically 0.6 to 1.1 eV too narrow, and can close."], "structure": {"cell": {"a": 5.73, "c": 10.345}, "sites": [["Ag", "4a", 0, 0, 0], ["Al", "4b", 0, 0, 0.5], ["S", "8d", 0.2952, 0.25, 0.125]], "relaxed_in": "r²SCAN", "starting_structure": "a calculated one from the Open Quantum Materials Database"}, "values": {"refractive_index_at_long_wavelengths": 2.27, "electronic_permittivity": 5.13, "refractive_index_at_589_nm": 2.36, "refractive_index_at_589_nm_by_polarisation": {"across c": 2.38, "along c": 2.32}, "birefringence_at_long_wavelengths": 0.058, "birefringence_at_589_nm": 0.063, "abbe_number": 19, "onset_of_direct_absorption_at_1_per_μm_eV": 3.34, "onset_above_band_gap_eV": 0.19, "onset_of_direct_absorption_at_10_per_μm_eV": 4.55, "direct_absorption_at_589_nm_per_μm": 0, "efficiency_of_an_ideal_solar_cell_0.5_μm_thick_by_direct_absorption_percent": 2.2}, "measured": ["Measured: refractive index 2.3 (chalcopyrite)."], "ground_state": {"method": "r²SCAN", "program": "dft", "energy_above_hull_meV_per_atom": 0, "magnetic_order": "none"}, "notes_on_the_results": {"notes": ["Every transition is moved up by 0.64 eV, which makes the least direct gap 3.16 eV, as in HSE06. That is also its band gap, to within 0.02 eV.", "The transition across r²SCAN's least direct gap, at Γ, is allowed: its Kane energy 2|p|²/m is 1.87 eV, as a mean over polarisations (0.00 across c and 5.6 along c).", "Some polarisation reaches 1 per μm at 3.19 eV, and at 3.46 eV all of them do, a spread of 0.27 eV. By axis, it is first reached at 3.46 eV across c and 3.19 eV along c.", "Up to 10 eV, the mean ε₂, smoothed, has peaks of 7.1 at 6.7 eV and 9.0 at 8.2 eV.", "Sunlight (AM1.5G) offers 1.2 mA/cm² above the band gap of 3.16 eV, of which a film 500 nm thick on a mirror, with no reflection at its front, absorbs 0.8. With only the radiative loss of a perfect absorber with that gap, a film's efficiency would be 2.2%.", "The remaining notes are on the crystal's structure and ground state.", "The crystal's relaxation began in space group Cc with 8 atoms in the primitive cell, and ended within 0.03 Å of the higher symmetry of space group I-42d."]}, "run_times": {"this_property": ["HSE06 single point with band energies (8 atoms, 60 k-points, bands at 7 k-points): 27 s on 16 vCPUs (AMD EPYC).", "r²SCAN single point with independent-particle optics, 2 runs (8 atoms, 5×5×5 k-mesh): 16 s (1 k-point for the optics, 16 empty bands) and 2.9 min (33 empty bands) on 4 vCPUs (AMD EPYC).", "Together these used 20 vCPU-minutes."]}}